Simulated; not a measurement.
{"formula": "LaRh2In", "space_group": "P6_3/mmc", "property": "optical response and colour of a metal", "method": {"name": "r²SCAN", "program": "dft", "known_error": "In our tests on 21 metals, its reflectance near 633 nm missed the measured one by 4 percentage points in the median, but by 19 to 28 in copper, TiN and AuAl₂, and in an earlier test by 38 in VN."}, "notes": ["The spectrum is that of independent particles, without local fields or spin–orbit coupling. The free electrons' damping isn't calculated, but taken as 0.1 eV. The transitions between bands are smeared by 0.1 eV, and their lifetimes, which would smooth peaks and dips, are left out.", "A reflectance is a flat surface's at normal incidence, and the colour is that of its mirror reflection in daylight. They and ε are means over polarisations. The film is free-standing and has that mean ε, and the sunlight is AM1.5G. The sphere is far smaller than the wavelength, and a value for a range is a mean over photon energy. The dip is the lowest clear local minimum from 390 to 750 nm, and its place is only rough.", "r²SCAN misplaces the f levels of La, so the transitions from or to them are unreliable.", "The lowest plasmon is taken as the first energy at which ε₁ rises through zero with an ε₂ under 2, or under 5 if that zero is sharp. The strongest peak of energy loss can lie far higher. Over 8 eV ε₁ often grazes zero, so the plasmon can be many eV wide, and another zero could have counted. Its energy hasn't been tested against measurement."], "values": {"unscreened_plasma_energy_of_free_electrons_eV": 3.47, "least_unscreened_plasma_energy_over_polarisations_eV": 3.13, "polarisation_of_plasmon_and_onset": "across c", "lowest_plasmon_eV": 10.64, "interband_onset_eV": null, "reflectance_percent": {"450 nm": 54, "550 nm": 59, "633 nm": 57, "650 nm": 56}, "permittivity_at_633_nm": {"ε1": -0.44, "ε2": 23}, "dip_in_reflectance": {"wavelength_nm": 690, "reflectance_percent": 55}, "interband_ε2": {"0.5 eV": 85, "0.75 eV": 39, "1 eV": 30, "1.25 eV": 35, "1.5 eV": 28, "2 eV": 22, "3 eV": 11, "5 eV": 7.1}, "plasmonic_quality_−ε1/ε2_at_633_nm": 0.02, "colour_CIELAB": {"L*": 81, "a*": -3, "b*": 3, "C*": 5}, "sunlight_absorbed_by_an_opaque_piece_percent": 41, "daylight_through_a_10_nm_film_percent": 21, "width_of_hyperbolic_range_eV": 0.0, "absorption_of_a_small_sphere_in_water_um2_per_um3": {"400 to 700 nm": 17, "700 to 1350 nm": 5.1}, "mean_interband_ε2_from_800_to_2500_nm": 39}, "structure": {"cell": {"a": 4.541, "c": 9.315}, "sites": [["La", "2c", "1/3", "2/3", 0.25], ["Rh", "4f", "1/3", "2/3", 0.582], ["In", "2a", 0, 0, 0]], "relaxed_in": "r²SCAN", "starting_structure": "a calculated one from the Alexandria database"}, "ground_state": {"method": "r²SCAN", "program": "dft", "energy_above_hull_meV_per_atom": 89, "magnetic_order": "none"}, "notes_on_the_results": {"notes": ["The free electrons' plasma energy is 3.47 eV (3.6 across c and 3.1 along c). The plasmon is given for light polarised across c, where the crystal conducts best. That polarisation's ε₁ first rises through zero at 1.01 eV, but with an ε₂ of 36 that is too damped to count as a plasmon. The lowest zero that is sharp, or has little loss, is the plasmon at 10.64 eV. By axis, the lowest plasmons are: none under 8 eV (a zero at 1.01 eV is too damped) across c and 6.55 eV (a zero at 1.01 eV is too damped) along c.", "Up to 8 eV, the mean ε₂ of the transitions between bands has a local peak of 4.7 at 7.2 eV. For light polarised across c, the ε₂ of the transitions between bands is already over 1 at 0.3 eV, the lowest energy that is looked at, so no onset is given. A clear window, in which it stays under 1 just above the plasmon, is looked for only where the plasmon lies under 5 eV.", "At 633 nm, by axis, ε is −3.5 + 22i across c and 5.7 + 25i along c. Depending on the polarisation, it reflects 58% across c and 54% along c, a contrast of 4 points.", "The absorption of a small sphere of it in water has no strong, clear peak between 0.5 and 5 eV, but rises to 71 μm² per μm³ by 5 eV. The sphere's plasmon needs ε₁ near −3.5 and a small ε₂.", "From 3.29 eV to 4.60 eV, ε₁ is negative for one polarisation and positive for another, and that is the widest of several such stretches. But to count as hyperbolic it has to be larger in size than ε₂ in both, and no such range is 0.05 eV wide. Within that stretch it comes nearest at 4.08 eV, where ε is −2.6 + 8.3i across c and 3.9 + 9.7i along c."]}, "run_times": {"this_property": ["r²SCAN single point with independent-particle optics (8 atoms, 500 k-points, 152 bands, k·p interpolation between the k-points): 2.5 min on 4 vCPUs (Intel Xeon)."]}}